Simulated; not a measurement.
{"film": "Pt", "face": "Pt(111)", "precursor": "Pt(CH3)3Cp", "co_reactants": ["HCHO"], "abbreviations": {"CpH": "cyclopentadiene, C5H6", "Cp": "cyclopentadienyl, C5H5"}, "about": "A calculated cycle of thermal atomic layer deposition (ALD), in growth on one face of the film itself, so it says nothing of nucleation on another material. Its values are calculated, and use a measurement only where they say so. The precursor and the process may never have been tried, and volatility wasn't calculated. * marks an adsorbed species, (g) a gas and (s) a solid. Formulas show which atoms are joined, and no multiple bonds.", "caveat": "In rev-vdW-DF2's tests of this slab with Cl, CO and an adatom, a finer k-mesh than the energies' moved an energy of adsorption by up to 0.02 eV (1.5%), a wider cell (where the site was the same) by 0.03 eV (1.7%), and more held layers by 0.04 eV (2.7%), where the percentages are of those energies' mean size.", "series": ["Thermal ALD on Pt(111) with HCHO, in which the metal's precursor changes", "Thermal ALD on Pt(111) from Pt(CH3)3Cp, in which the co-reactant changes", "Thermal ALD from Pt(CH3)3Cp and HCHO, in which the film or its face changes"], "conditions": "Pt(CH3)3Cp at 10 Pa for 2 s, then HCHO at 100 Pa for 10 s, each followed by 5 s in vacuum.", "method": {"slab": "The slab was cut from the crystal at rev-vdW-DF2's lattice (a = 3.954 Å), and is 6.8 Å thick, with its lowest 50% of atoms held.", "dft": "Plane-wave PAW DFT in our DFT code. Each adsorbed fragment and each step was calculated alone on a slab about 11 to 14 Å wide. Learned potentials proposed poses and paths, and rev-vdW-DF2 gave the structures and the adsorbates' harmonic vibrations. r²SCAN+rVV10, optB88-vdW and RPBE are single points on those. optB88-vdW is close kin to rev-vdW-DF2, so their agreement shows little. RPBE has no dispersion, and can leave a molecule unbound on those structures, which acts as a false barrier to its landing, so its kinetics means little for bulky precursors.", "network": "The steps were listed by rule: the loss of each ligand, the scissions of small fragments, chosen transfers of H and of ligands, and the ways to volatile products. A step outside that list may be faster. A metal complex or silane that any of our cycles doses is taken only in the pose in which it lands, even where a step makes it on the face. Some have a form that is lower by 0.2 to about 2 eV, so such a step can be far too slow. A larger ligand breaks down only by the one or two routes that a rough search with the learned potential PET-MAD found easiest, and takes H in one order. That choice matters: for one Ru precursor, adding other cycles' carbon fragments cut the growth 7 to 600 times, and the precursor's own deposition thousands of times.", "rates": "Harmonic transition-state theory, on the adsorbates' own modes less a saddle's lowest, with those under 50 cm⁻¹ raised to that, and ideal gases with their full entropy. There's no tunnelling, and equivalent paths count once. Diffusion and a molecule's landing in its adsorbed state are assumed to have no barrier. An atom joins or leaves a solid, with no barrier, as a bare adatom. On a flat face a lone one usually lies well above the solid, so the last ligand may leave more easily at a real step or island. A metal atom can also do so with one of the face's O, as at a kink, and in a further run with one halogen. Either can give etching, which may or may not be real. Where DFT's layers of a compound film's own elements, or of Al or Zn, gather into islands, atoms also pass straight between those and the solids, which can speed etching as well as growth, though a step's values are a lone adatom's. Other atoms first have to leave theirs.", "simulation": "Our own mean-field rate equations, with 15 sites a nm² and nothing fitted to measurements, ran from the clean face for up to 100 cycles. Residues can go on building up for thousands, so even a growth that isn't marked as still changing may later fall, or stop. By-products never return, one with a metal, Si or B but no C or H leaves no faster than its vapour pressure in that functional allows (where it isn't also a reactant, and the calculated solids and 100 Pa of O2 can make it up; RPBE's is often many powers of ten above the others', and can give false etching), and the face keeps its structure. In a cycle, residues stay on top and block the face, and a solid that their chemical potentials favour is only noted. The precursor was also run by itself, on the steps that all its cycles on this face share, and once more with its metal's carbides, nitrides, oxides and phosphides free to grow and one atomic layer of the film within reach. Any carbon of its own can also become graphite, with no barrier, in a third such run, and in no other. In those three its own O, and its N except on a nitride, are crowded as its other fragments are. No other solid has a surface of its own, so the model can miss the growth of an oxide that ends a real window. The cycles ended sooner only where they repeated exactly, or were very slow to integrate. Any others are marked as still changing if their deposit varied by over 5% plus 0.005 atoms a nm² in the last 30, unless they swing. A swing's mean can depend on the time steps. Bare foreign adatoms that are under 1e-20 a site name no solid, unless the face also holds islands of them, or bare carbon chains.", "crowding": "A fragment's binding weakens as in DFT's layers of it, or of one with the same two or more atoms other than H, and steeply beyond the densest, which a small cell can make too sharp for a large ligand. Any other, and NH3, is raised by the layer's spreading pressure times its van der Waals footprint, and if it's volatile by at most its binding. Any attraction in DFT's layers is left out, unless single atoms gather into islands. A gas with a calculated vapour pressure counts as volatile above 1e-4 Pa, a sharp switch that can itself start or stop the growth. Only this cycle's own layers lend their curves, so another cycle on this face may crowd the same fragment differently. A molecule that may lie on top of the layer takes almost no room, so one that evaporates slowly can pile up past a layer. A metal complex's saddle is raised as its reactants are, and any other by the mean of its two sides. There are no hydrogen bonds between unlike species, so NH3 and H2O are hindered too much. In 5678 of our rev-vdW-DF2 calculations of a fragment or a saddle in a layer of another, made after this rule was chosen, the mean rise was 0.52 eV, and 0.80 eV by this rule, whose mean error was 0.50 eV (77% of the rises' mean size). 40% of those layers were of O, CO, Cl or F, and 75% on pure metals. A full layer can jam, since a step's products need their whole size in it, which can give a false lack of growth. Growth can be very sensitive to those sizes: making one residue 7% smaller cut one cycle's a hundredfold, and giving fragments that differ only in H their own sizes, in place of one, moved some onsets by over 200 K, in several functionals alike. The model also assumes that H crowds only H, that bare metal atoms crowd only each other, that a co-reactant's own O, N, halogen, Si, B, Al or Zn species crowd only each other (but for O beside a halide or oxide precursor), and that all the rest crowd each other. In DFT's layers those groups do crowd each other. The assumption stands in for a real layer's defects and for reactions on top of it, so the groups' amounts can add up to more than a real face holds. One further run has a single group. Where a layer was calculated in two cells, and its lone fragment binds more strongly in the wider one than in the narrower, that gain is left out, as is any smaller repulsion."}, "checks_against_measurements": ["This model missed our pass mark against published processes (70% of each outcome right, and temperatures within 50 K, better than guessing their median and 75% in order). So did an earlier version, whose cases guided its changes. It ran at its own doses, on flat faces, and is fitted to no case, but wasn't built blind to any. Growth counted, self-limited or not, at any temperature that the paper tried, unless one foreign solid stayed favoured. The figures are rev-vdW-DF2's. Its new cases are too few for a pass. Of 6 processes that grew the metal, it grew it in 3, but all of those are just old cases with one more dose. In 6 that grew an oxide or a nitride, it grew no metal, but nothing else either. For 7 precursors, its temperatures of decomposition were a mean 219 K from the published ones (42% of the absolute temperature; +162 K with its sign), or 120 K (23%; +40 K) if their carbon can become graphite, against 85 K for guessing their median. Many of the published ones are only upper bounds, and one is disputed. On the old cases, which are no test of the changes, it grew the metal in 19 of the 24 that did (RPBE in 4, and rev-vdW-DF2 in 2 if every adsorbate crowds every other), and wrongly in 3 of the 11 that didn't. It was off by 78 K (16%; +58 K) in 18 lowest reported temperatures of growth, against 47 K for guessing, and by 267 K (50%; +255 K) in 8 of decomposition, or 126 K (24%; +37 K) with graphite, against 86 K. Temperatures outside 50 to 650 °C count as those ends, and without graphite 9 of the 15 precursors didn't decompose below 650 °C. Most of the processes that grew the metal burn the ligands of Ru, Rh or Ir, and none confirms the model's growth from a chloride, or of a silicide or an aluminide.", "The model also missed our pass mark on published processes for Co, Cu, Ni, Pt, W and four nitrides, with no silicide or aluminide among them. They were listed beforehand, but the model was then changed after runs on closely related cycles, and a few weren't calculated. In rev-vdW-DF2 it grew the metal in 13 of 15 that did (7 if every adsorbate crowds every other, and 4 in RPBE), though two of those were only a Cu precursor's own decomposition. The count stayed at 13 until more of nitrogen's steps were added, which made it 14, but that came after these results had been seen, so the gain is no test. It grew the metal in just 2 of 12 more that had been set aside as poorer tests. It grew a conducting nitride in 2 of 10 that did, and only from 450 °C. Of 28 that gave an oxide, another nitride or nothing, it wrongly grew the conductor in 11 (4 with that crowding), and nothing in 14. With O₂ or O₃ as the only co-reactant, all 12 processes of Co, Cu, Ni and W really gave oxides, but it gave the metal in 7. It was off by a mean 122 K (23% of the absolute temperature; +89 K with its sign) in 11 lowest reported temperatures of growth, most of all on the nitrides, against 79 K for guessing their median. In 11 temperatures of decomposition, many only bounds and none on Cu or Ni, it was off by 264 K (51%; +264 K), or 135 K (26%; +84 K) with graphite, against 66 K. Those figures count as 650 °C the 2 that didn't grow below that, and the 7 that didn't decompose (1 with graphite).", "Against the tabulated enthalpies of 26 whole reactions of 12 precursors (halides, carbonyls and RuO₄), for each molecule of precursor, the mean absolute error was 1.57 eV (47% of the mean size) in rev-vdW-DF2, 1.59 (47%) in r²SCAN+rVV10, 1.94 (57%) in optB88-vdW and 1.76 (52%) in RPBE. Every one was too far uphill in every method, so the methods' spread doesn't show this error. VASP repeated three of them in all but RPBE, and was a further 0.05 to 0.36 eV uphill (2% to 13% of the error). In rev-vdW-DF2, 93 differences between them of over 0.3 eV (5.1 on average) were 15% off, and 95% had the right sign. So rev-vdW-DF2 missed our pass mark (0.5 eV and 15%). For 3 that burn two precursors' ligands, the mean absolute error was 5.53 eV (8.9% of the mean size) in rev-vdW-DF2, 4.46 (7.1%) in r²SCAN+rVV10, 5.67 (9.1%) in optB88-vdW and 4.88 (7.8%) in RPBE. So rev-vdW-DF2 missed our pass mark (the same).", "Against 15 barriers of small molecules on Ru, Rh, Ir and NiAl, derived from measurements (three are those of functionals that match molecular beams, one of them RPBE), the mean absolute error was 0.41 eV (46% of the mean size) in rev-vdW-DF2, 0.50 (55%) in r²SCAN+rVV10, 0.35 (39%) in optB88-vdW and 0.16 (18%) in RPBE. On average rev-vdW-DF2 put the 7 from the gas 0.56 eV (77%) too low, the 5 splittings on the surface 0.29 eV (31%) too low and the 3 recombinations 0.28 eV (22%) too high. In rev-vdW-DF2, 29 differences between them of over 0.2 eV (0.87 on average) were 58% off, and 86% had the right sign. So rev-vdW-DF2 missed our pass mark (0.2 eV and 25%, with differences under 50% off and 85% right in sign). RPBE met it. Trends between faces are barely tested. No measured case had a halogen, a precursor or a large ligand, or was on Mo or a silicide.", "Against 9 binding energies of H, O and small molecules on Ru, Rh and Ir, derived from measurements, the mean absolute error was 0.33 eV (29% of the mean size) in rev-vdW-DF2, 0.49 (43%) in r²SCAN+rVV10, 0.33 (29%) in optB88-vdW and 0.29 (25%) in RPBE. In rev-vdW-DF2, all of them were too strong. RPBE's error is mostly that of NH₃ and two alkanes, which it binds too weakly or not at all. In rev-vdW-DF2, 7 differences between them of over 0.2 eV (0.61 on average) were 25% off, and 100% had the right sign. So rev-vdW-DF2 missed our pass mark (0.2 eV and 25%, with differences under 50% off and 85% right in sign). Trends between faces are barely tested. No measured case had a halogen, a precursor or a large ligand, or was on Mo or a compound."], "this_network": {"fragments": 71, "steps": {"with a saddle": 100, "with no saddle on their lowest proposed path": 4, "with an estimated top": 3, "left out for want of a value": 1}, "layers": 12, "left_out": ["CH3OH* → CH3* + OH*"]}, "how_steps_are_given": "Each functional's list is the reaction energy and the barrier (electronic, in eV), and log10 of the rate constant per second at 200, 300 and 400 °C. All are for the bare face, and count from reactants that lie apart, so crowding changes them. A rate is the constant times each reactant's coverage, and a landing's is for one site at its dose's pressure. The bonds and the prefactor are rev-vdW-DF2's, and the prefactor goes with the electronic barrier at 300 °C. The lists of fastest steps rank only scissions, chosen transfers and desorption, and not additions or most other reverse steps, which may be faster.", "cycle": {"simulation": "rev-vdW-DF2's at 550 °C", "outcome": "self-limited growth, with solid C favoured", "its last cycle's balance for each Pt atom, to two figures, without traces but with side reactions, which an endless supply of gas can make huge": "Pt(CH3)3Cp(g) + 230000 HCHO(g) → Pt(s) + 4 C2H2(g) + 230000 CO(g) + 230000 H2(g)", "route": "One closed route along that cycle's net flows, for one unit of Pt. Others run beside it, so its net reaction needn't be the balance.", "net": {"reaction": "Pt(CH3)3Cp(g) + 2 HCHO(g) → Pt(s) + 4 C2H2(g) + 2 CO(g) + 5 H2(g)", "electronic energy, and free energy at 200, 300 and 400 °C with each gas at 1 bar, in eV": {"rev-vdW-DF2": [9.5, 3.08, 2.0, 0.91], "r²SCAN+rVV10": [10.29, 3.87, 2.79, 1.69], "optB88-vdW": [9.16, 2.74, 1.65, 0.56], "RPBE": [8.76, 2.34, 1.26, 0.16]}, "agreement": "The functionals agree on the sign at 300 °C, where they differ by up to 1.53 eV, or 79% of its mean size.", "by_other_methods": {"about": "Enthalpy at 298 K, partly from measurement. The gases and the solid's free atoms are in each method, in Gaussians, with rev-vdW-DF2's vibrations. The atoms condense by their elements' measured enthalpies of sublimation (CRC Handbook, 2000), and a compound forms from its elements in rev-vdW-DF2. It has no spin–orbit coupling, whose lowering of a heavy atom would put deposition further downhill. No rate or simulation uses it. Against the tabulated enthalpies of 12 reductions of gaseous halides and oxides by H₂, the mean absolute error was 0.46 eV (20% of the mean size) in ωB97M-V, 0.55 (23%) in ωB97M(2) and 0.35 (15%) in CCSD(T). So ωB97M-V missed our pass mark (0.5 eV and 15%). On the 26 reactions by which the slabs' methods were checked, the mean absolute error was 0.72 eV (21% of the mean size) in ωB97M-V, 0.85 (25%) in ωB97M(2) and 0.32 (9.4%) in CCSD(T). On the 3 that burn ligands, the mean absolute error was 1.68 eV (2.7% of the mean size) in ωB97M-V, 1.68 (2.7%) in ωB97M(2) and 0.32 (2.1%) in CCSD(T) (on the 1 that gave a value). No scored case had Rh or Ir.", "enthalpy_at_25_°C_eV": {"CCSD(T)": 7.13, "ωB97M-V": 7.19, "ωB97M(2)": 7.57}}}, "doses": [{"dose": "Pt(CH3)3Cp", "sum": "Pt(CH3)3Cp(g) → Pt(s) + 2 CCHCHC* + 5 H2(g)", "steps": [{"step": "Pt(CH3)3Cp(g) → Pt(CH3)3(Cp)*", "rev-vdW-DF2": [-1.28, 0.0, 3.7, 3.6, 3.6], "r²SCAN+rVV10": [-1.66, 0.0, 3.7, 3.6, 3.6], "optB88-vdW": [-1.28, 0.0, 3.7, 3.6, 3.6], "RPBE": [0.25, 0.25, -4.5, -3.9, -3.4]}, {"step": "Pt(CH3)3(Cp)* → Pt(cyclo[CCHCHCHCH])(CH3)3* + H*", "rev-vdW-DF2": [-1.62, 0.56, 8.0, 8.9, 9.5], "r²SCAN+rVV10": [-1.93, 0.63, 7.3, 8.3, 9.0], "optB88-vdW": [-1.46, 0.52, 8.5, 9.3, 9.8], "RPBE": [-0.66, 0.57, 8.0, 8.8, 9.4], "bonds_at_the_saddle": "C–H 1.51 Å", "log10_prefactor": 13.8}, {"step": "Pt(cyclo[CCHCHCHCH])(CH3)3* → Pt(CH3)3* + cyclo[CCHCHCHCH]*", "rev-vdW-DF2": [-0.04, 0.33, 9.7, 10.3, 10.8], "r²SCAN+rVV10": [-0.11, 0.39, 9.1, 9.8, 10.4], "optB88-vdW": [-0.04, 0.21, 11.0, 11.4, 11.7], "RPBE": [-0.24, 0.08, 12.4, 12.5, 12.7], "bonds_at_the_saddle": "Pt–C 2.79 Å", "log10_prefactor": 13.3}, {"step": "cyclo[CCHCHCHCH]* → CHCHCHCHC*", "rev-vdW-DF2": [-0.52, 1.26, 0.5, 2.8, 4.4], "r²SCAN+rVV10": [-0.66, 1.33, -0.3, 2.1, 3.8], "optB88-vdW": [-0.46, 1.23, 0.7, 3.0, 4.5], "RPBE": [-0.45, 1.21, 1.0, 3.2, 4.7], "bonds_at_the_saddle": "C–C 2.04 Å", "log10_prefactor": 13.8}, {"step": "Pt(CH3)3* → Pt(CH3)2* + CH3*", "rev-vdW-DF2": [-0.18, 0.66, 6.1, 7.2, 8.0], "r²SCAN+rVV10": [-0.26, 0.62, 6.6, 7.6, 8.3], "optB88-vdW": [-0.16, 0.71, 5.6, 6.8, 7.7], "RPBE": [-0.17, 0.88, 3.8, 5.3, 6.4], "bonds_at_the_saddle": "Pt–C 2.17 Å", "log10_prefactor": 13.0}, {"step": "CHCHCHCHC* → CCHCHCHC* + H*", "rev-vdW-DF2": [-0.16, 0.6, 8.5, 9.4, 10.1], "r²SCAN+rVV10": [-0.11, 0.57, 8.8, 9.7, 10.3], "optB88-vdW": [-0.2, 0.63, 8.1, 9.1, 9.9], "RPBE": [-0.37, 0.58, 8.7, 9.6, 10.2], "bonds_at_the_saddle": "C–H 1.43 Å", "log10_prefactor": 14.7}, {"step": "CCHCHCHC* → CHCHCHC* + C*", "rev-vdW-DF2": [1.64, -4.7, -1.7, 0.4], "r²SCAN+rVV10": [0.42, 1.47, -2.9, -0.3, 1.6], "optB88-vdW": [0.72, 1.75, -5.9, -2.7, -0.4], "RPBE": [0.83, 1.87, -7.1, -3.7, -1.3], "bonds_at_the_saddle": "C–C 2.22 Å", "log10_prefactor": 12.7}, {"step": "CHCHCHC* → CCHCHC* + H*", "rev-vdW-DF2": [-0.17, 0.46, 9.1, 9.7, 10.2], "r²SCAN+rVV10": [-0.39, 0.29, 10.9, 11.2, 11.5], "optB88-vdW": [0.06, 0.71, 6.5, 7.6, 8.4], "RPBE": [0.11, 0.77, 5.8, 7.1, 7.9], "bonds_at_the_saddle": "C–H 1.51 Å", "log10_prefactor": 13.8}, {"step": "Pt(CH3)2* → Pt(CH3)* + CH3*", "note": "Its lowest proposed path had no saddle. Any further barrier is the height of a pose on that path over the lowest one.", "rev-vdW-DF2": [-0.04, 0.41, 8.5, 9.1, 9.6], "r²SCAN+rVV10": [-0.14, 0.34, 9.2, 9.8, 10.2], "optB88-vdW": [-0.01, 0.45, 8.0, 8.8, 9.3], "RPBE": [0.06, 0.61, 6.4, 7.4, 8.2], "log10_prefactor": 12.8}, {"step": "Pt(CH3)* → Pt* + CH3*", "note": "Its lowest proposed path had no saddle. Any further barrier is the height of a pose on that path over the lowest one.", "rev-vdW-DF2": [0.22, 5.6, 6.7, 7.5], "r²SCAN+rVV10": [0.2, 5.6, 6.8, 7.6], "optB88-vdW": [0.18, 5.6, 6.8, 7.5], "RPBE": [0.38, 0.86, 3.3, 4.8, 5.9], "log10_prefactor": 12.4}, {"step": "CH3* → CH2* + H*", "times": "3", "rev-vdW-DF2": [0.09, 0.7, 5.6, 6.7, 7.5], "r²SCAN+rVV10": [-0.02, 0.63, 6.4, 7.3, 8.0], "optB88-vdW": [0.22, 0.83, 4.2, 5.6, 6.5], "RPBE": [0.28, 0.88, 3.7, 5.2, 6.2], "bonds_at_the_saddle": "C–H 1.54 Å", "log10_prefactor": 12.9}, {"step": "CH2* → CH* + H*", "times": "3", "rev-vdW-DF2": [-0.62, 0.18, 12.1, 12.3, 12.4], "r²SCAN+rVV10": [-0.77, 0.08, 13.0, 13.1, 13.1], "optB88-vdW": [-0.5, 0.28, 11.0, 11.3, 11.6], "RPBE": [-0.52, 0.27, 11.2, 11.5, 11.7], "bonds_at_the_saddle": "C–H 1.35 Å", "log10_prefactor": 13.9}, {"step": "CH* → C* + H*", "times": "2", "rev-vdW-DF2": [0.46, 1.2, 1.6, 3.6, 5.1], "r²SCAN+rVV10": [0.29, 1.1, 2.6, 4.5, 5.8], "optB88-vdW": [0.55, 1.3, 0.5, 2.8, 4.4], "RPBE": [0.61, 1.36, -0.1, 2.2, 3.9], "bonds_at_the_saddle": "C–H 1.54 Å", "log10_prefactor": 14.2}, {"step": "CH* + C* → CHC*", "rev-vdW-DF2": [0.85, 1.52, -3.2, -0.4, 1.6], "r²SCAN+rVV10": [1.0, 1.57, -3.8, -0.9, 1.2], "optB88-vdW": [0.84, 1.59, -4.0, -1.1, 1.0], "RPBE": [0.84, 1.65, -4.6, -1.5, 0.6], "bonds_at_the_saddle": "C–C 1.52 Å", "log10_prefactor": 13.0}, {"step": "CHC* + H* → C2H2*", "rev-vdW-DF2": [-0.66, 5.6, 6.9, 7.7], "r²SCAN+rVV10": [-0.5, 0.74, 4.6, 6.0, 7.0], "optB88-vdW": [-0.78, 0.61, 5.9, 7.1, 8.0], "RPBE": [-0.79, 0.6, 6.1, 7.2, 8.0], "bonds_at_the_saddle": "C–H 1.58 Å", "log10_prefactor": 12.5}, {"step": "C2H2* + C* → CHCHC*", "rev-vdW-DF2": [0.11, 1.41, -1.6, 1.0, 2.8], "r²SCAN+rVV10": [0.22, 1.59, -3.5, -0.6, 1.5], "optB88-vdW": [0.08, 1.36, -1.1, 1.4, 3.2], "RPBE": [0.05, 1.35, -0.9, 1.5, 3.3], "bonds_at_the_saddle": "C–C 2.11 Å", "log10_prefactor": 13.4}, {"step": "CHCHC* + C* → CCHCHC*", "rev-vdW-DF2": [-0.48, 1.35, -1.1, 1.4, 3.2], "r²SCAN+rVV10": [-0.31, 1.56, -3.3, -0.5, 1.5], "optB88-vdW": [-0.5, 1.33, -0.9, 1.5, 3.3], "RPBE": [-0.54, 1.31, -0.7, 1.7, 3.4], "bonds_at_the_saddle": "C–C 2.19 Å", "log10_prefactor": 13.3}, {"step": "2 H* → H2*, with no saddle by assumption", "times": "5", "note": "Many starts of H2* fell apart as they relaxed on the learned potential PET-MAD, so the simulation lets it split and rejoin with no saddle, beside any path that has one. DFT didn't test that.", "reaction_energy_eV": {"rev-vdW-DF2": 0.86, "r²SCAN+rVV10": 1.13, "optB88-vdW": 0.69, "RPBE": 0.65}}, {"step": "H2* → H2(g)", "times": "5", "rev-vdW-DF2": [0.06, 0.06, 11.6, 11.6, 11.5], "r²SCAN+rVV10": [0.08, 0.08, 11.4, 11.4, 11.3], "optB88-vdW": [0.07, 0.07, 11.5, 11.5, 11.4], "RPBE": [-0.04, 0.0, 12.7, 12.4, 12.3], "log10_prefactor": 12.1}, {"step": "Pt* → Pt(s)", "reaction_energy_eV": {"rev-vdW-DF2": -1.16, "r²SCAN+rVV10": -1.13, "optB88-vdW": -1.11, "RPBE": -1.03}}]}, {"dose": "HCHO", "sum": "2 CCHCHC* + 2 HCHO(g) → 4 C2H2(g) + 2 CO(g)", "steps": [{"step": "CCHCHC* → CHCHC* + C*", "times": "2", "rev-vdW-DF2": [0.48, 1.83, -5.7, -2.4, 0.0], "r²SCAN+rVV10": [0.31, 1.87, -6.2, -2.8, -0.3], "optB88-vdW": [0.5, 1.83, -5.7, -2.4, 0.0], "RPBE": [0.54, 1.85, -6.0, -2.6, -0.2], "bonds_at_the_saddle": "C–C 2.19 Å", "log10_prefactor": 13.7}, {"step": "CHCHC* → C2H2* + C*", "times": "2", "rev-vdW-DF2": [-0.11, 1.31, -0.1, 2.3, 3.9], "r²SCAN+rVV10": [-0.22, 1.37, -0.7, 1.8, 3.5], "optB88-vdW": [-0.08, 1.28, 0.2, 2.5, 4.1], "RPBE": [-0.05, 1.3, 0.0, 2.3, 4.0], "bonds_at_the_saddle": "C–C 2.11 Å", "log10_prefactor": 13.8}, {"step": "HCHO(g) → HCHO*", "times": "2", "rev-vdW-DF2": [-0.72, 0.0, 5.2, 5.1, 5.1], "r²SCAN+rVV10": [-1.04, 0.0, 5.2, 5.1, 5.1], "optB88-vdW": [-0.66, 0.0, 5.2, 5.1, 5.1], "RPBE": [0.12, 0.12, -1.4, -0.9, -0.6]}, {"step": "HCHO* → HCO* + H*", "times": "2", "rev-vdW-DF2": [-0.7, 0.16, 12.1, 12.2, 12.3], "r²SCAN+rVV10": [-0.68, 0.19, 11.8, 12.0, 12.1], "optB88-vdW": [-0.68, 0.2, 11.7, 11.9, 12.1], "RPBE": [-0.94, 0.12, 12.5, 12.6, 12.6], "bonds_at_the_saddle": "C–H 1.22 Å", "log10_prefactor": 13.7}, {"step": "HCO* → CO* + H*", "times": "2", "rev-vdW-DF2": [-1.01, 0.27, 10.5, 10.8, 11.0], "r²SCAN+rVV10": [-1.18, 0.26, 10.6, 10.9, 11.1], "optB88-vdW": [-0.87, 0.32, 9.9, 10.3, 10.6], "RPBE": [-0.85, 0.33, 9.9, 10.3, 10.6], "bonds_at_the_saddle": "C–H 1.26 Å", "log10_prefactor": 13.2}, {"step": "CO* → CO(g)", "times": "2", "rev-vdW-DF2": [1.92, 1.92, -3.7, -0.2, 2.2], "r²SCAN+rVV10": [2.15, 2.15, -6.1, -2.2, 0.5], "optB88-vdW": [1.82, 1.82, -2.6, 0.7, 2.9], "RPBE": [1.41, 1.41, 1.8, 4.3, 6.0], "log10_prefactor": 16.7}, {"step": "C* + H* → CH*", "times": "2", "rev-vdW-DF2": [-0.46, 0.75, 5.0, 6.4, 7.4], "r²SCAN+rVV10": [-0.29, 0.81, 4.3, 5.8, 6.9], "optB88-vdW": [-0.55, 0.75, 4.9, 6.4, 7.4], "RPBE": [-0.61, 0.75, 4.9, 6.4, 7.4], "bonds_at_the_saddle": "C–H 1.54 Å", "log10_prefactor": 13.0}, {"step": "CH* + C* → CHC*", "times": "2", "values": "as above"}, {"step": "CHC* + H* → C2H2*", "times": "2", "values": "as above"}, {"step": "C2H2* → C2H2(g)", "times": "4", "rev-vdW-DF2": [2.7, 2.7, -10.9, -6.0, -2.6], "r²SCAN+rVV10": [3.07, 3.07, -14.9, -9.3, -5.4], "optB88-vdW": [2.54, 2.54, -9.2, -4.6, -1.4], "RPBE": [1.91, 1.91, -2.5, 0.9, 3.3], "log10_prefactor": 17.7}]}]}, "competing_reactions": {"fastest_steps_of_each_reactant_and_ligand": {"Pt(CH3)3(Cp)*": [{"step": "Pt(CH3)3(Cp)* → Pt(cyclo[CCHCHCHCH])(CH3)3* + H*", "values": "as above"}, {"step": "Pt(CH3)3(Cp)* → Pt(CH3)3* + (Cp)*", "note": "Its top isn't a converged saddle, but is held where a learned potential's was.", "rev-vdW-DF2": [-2.43, 0.56, 7.5, 8.5, 9.1], "r²SCAN+rVV10": [-2.7, 0.49, 8.2, 9.1, 9.6], "optB88-vdW": [-2.38, 0.6, 7.0, 8.1, 8.8], "RPBE": [-1.78, 0.92, 3.7, 5.3, 6.4], "log10_prefactor": 13.4}, {"step": "Pt(CH3)3(Cp)* + H* → Pt(CH3)3* + CpH*", "note": "Its top isn't a converged saddle, but is held where a learned potential's was.", "rev-vdW-DF2": [-2.26, 6.8, 8.1, 8.9], "r²SCAN+rVV10": [-2.42, 0.7, 6.6, 7.9, 8.8], "optB88-vdW": [-2.32, 0.7, 6.6, 7.9, 8.8], "RPBE": [-1.77, 0.79, 5.6, 7.0, 8.1], "log10_prefactor": 14.0}, {"step": "Pt(CH3)3(Cp)* → Pt(CH3)3Cp(g)", "rev-vdW-DF2": [1.28, 1.28, 4.8, 7.1, 8.7], "r²SCAN+rVV10": [1.66, 1.66, 0.8, 3.8, 5.8], "optB88-vdW": [1.28, 1.28, 4.8, 7.1, 8.7], "RPBE": [-0.25, 0.0, 13.0, 13.1, 13.1], "log10_prefactor": 18.4}], "HCHO*": [{"step": "HCHO* → HCO* + H*", "values": "as above"}, {"step": "HCHO* → HCHO(g)", "rev-vdW-DF2": [0.72, 0.72, 10.7, 11.8, 12.5], "r²SCAN+rVV10": [1.04, 1.04, 7.2, 8.9, 10.1], "optB88-vdW": [0.66, 0.66, 11.2, 12.2, 12.9], "RPBE": [-0.12, 0.0, 13.0, 13.1, 13.1], "log10_prefactor": 18.1}, {"step": "HCHO* → CH2* + O*", "rev-vdW-DF2": [0.19, 1.49, -2.0, 0.7, 2.6], "r²SCAN+rVV10": [0.08, 1.54, -2.5, 0.3, 2.2], "optB88-vdW": [0.22, 1.49, -2.0, 0.7, 2.6], "RPBE": [0.25, 1.53, -2.4, 0.4, 2.3], "bonds_at_the_saddle": "C–O 2.24 Å", "log10_prefactor": 13.8}], "CH3*": [{"step": "CH3* → CH2* + H*", "values": "as above"}, {"step": "CH3* → CH3(g)", "rev-vdW-DF2": [2.28, 2.28, -7.2, -3.2, -0.5], "r²SCAN+rVV10": [2.24, 2.24, -6.8, -2.9, -0.2], "optB88-vdW": [2.25, 2.25, -6.9, -3.0, -0.3], "RPBE": [1.75, 1.75, -1.6, 1.4, 3.5], "log10_prefactor": 16.8}], "(Cp)*": [{"step": "(Cp)* → cyclo[CCHCHCHCH]* + H*", "rev-vdW-DF2": [0.78, 1.35, 0.6, 2.9, 4.5], "r²SCAN+rVV10": [0.66, 1.3, 1.1, 3.3, 4.9], "optB88-vdW": [0.89, 1.45, -0.5, 2.0, 3.7], "RPBE": [0.88, 1.46, -0.6, 1.9, 3.7], "bonds_at_the_saddle": "C–H 1.68 Å", "log10_prefactor": 14.7}, {"step": "(Cp)* → CHCHCHCHCH*", "rev-vdW-DF2": [0.36, 1.44, -1.4, 1.2, 3.0], "r²SCAN+rVV10": [0.25, 1.44, -1.5, 1.1, 3.0], "optB88-vdW": [0.42, 1.52, -2.2, 0.5, 2.4], "RPBE": [0.45, 1.54, -2.5, 0.3, 2.2], "bonds_at_the_saddle": "C–C 2.06 Å", "log10_prefactor": 13.8}]}, "the_precursor_alone": {"about": "One dose and purge of the precursor on the clean face at 400 °C, in rev-vdW-DF2's simulation.", "gases_given_off_less_taken_up_per_nm2": {"H2(g)": 9.4, "Pt(CH3)3Cp(g)": -2.0, "CH4(g)": 0.28}, "left_on_each_nm2": {"CCHCHC*": 3.2, "CCHCHCHC*": 0.57, "C*": 0.14}, "one_of_its_routes": "Pt(CH3)3Cp(g) → Pt(s) + CCHCHCHC* + 3/4 CCHCHC* + 19/4 H2(g)", "steps": [{"step": "Pt(CH3)3Cp(g) → Pt(CH3)3(Cp)*", "values": "as above"}, {"step": "Pt(CH3)3(Cp)* → Pt(cyclo[CCHCHCHCH])(CH3)3* + H*", "values": "as above"}, {"step": "Pt(cyclo[CCHCHCHCH])(CH3)3* → Pt(CH3)3* + cyclo[CCHCHCHCH]*", "values": "as above"}, {"step": "cyclo[CCHCHCHCH]* → CHCHCHCHC*", "values": "as above"}, {"step": "Pt(CH3)3* → Pt(CH3)2* + CH3*", "values": "as above"}, {"step": "CHCHCHCHC* → CCHCHCHC* + H*", "values": "as above"}, {"step": "Pt(CH3)2* → Pt(CH3)* + CH3*", "values": "as above"}, {"step": "Pt(CH3)* → Pt* + CH3*", "values": "as above"}, {"step": "CH3* → CH2* + H*", "times": "3", "values": "as above"}, {"step": "CH2* → CH* + H*", "times": "3", "values": "as above"}, {"step": "CH* → C* + H*", "times": "9/4", "values": "as above"}, {"step": "CH* + C* → CHC*", "times": "3/4", "values": "as above"}, {"step": "CHC* + H* → C2H2*", "times": "3/4", "values": "as above"}, {"step": "C2H2* + C* → CHCHC*", "times": "3/4", "values": "as above"}, {"step": "CHCHC* + C* → CCHCHC*", "times": "3/4", "values": "as above"}, {"step": "2 H* → H2*, with no saddle by assumption", "times": "19/4", "values": "as above"}, {"step": "H2* → H2(g)", "times": "19/4", "values": "as above"}, {"step": "Pt* → Pt(s)", "values": "as above"}]}, "by_thermodynamics": {"about": "Each reactant's most favourable overall reaction by itself or with the film, whatever its rate, among the calculated solids and this network's gases, by rev-vdW-DF2's free energy at 300 °C.", "Pt(CH3)3Cp": {"reaction": "Pt(CH3)3Cp(g) → Pt(s) + 9/2 C(s) + 7/2 CH4(g)", "electronic energy, and free energy at 200, 300 and 400 °C with each gas at 1 bar, in eV": {"rev-vdW-DF2": [-4.91, -6.23, -6.48, -6.71], "r²SCAN+rVV10": [-5.05, -6.37, -6.62, -6.85], "optB88-vdW": [-4.97, -6.28, -6.53, -6.77], "RPBE": [-4.32, -5.64, -5.89, -6.12]}, "agreement": "The functionals agree on the sign at 300 °C, where they differ by up to 0.73 eV, or 11% of its mean size."}, "HCHO": {"reaction": "HCHO(g) → 1/2 CO2(g) + 1/2 CH4(g)", "electronic energy, and free energy at 200, 300 and 400 °C with each gas at 1 bar, in eV": {"rev-vdW-DF2": [-1.35, -1.21, -1.19, -1.17], "r²SCAN+rVV10": [-1.45, -1.31, -1.29, -1.28], "optB88-vdW": [-1.33, -1.19, -1.17, -1.15], "RPBE": [-1.36, -1.22, -1.21, -1.19]}, "agreement": "The functionals agree on the sign at 300 °C, where they differ by up to 0.12 eV, or 10% of its mean size."}}, "decomposition_in_the_gas": {"method": "Single points in Gaussian bases in our DFT code, on PBE0-D3(BJ) structures, for the single steps that a search with the learned potential OrbMol-v2 found likeliest. Saddles have transition-state theory's rates, and bonds that break without one a ceiling, from rejoining at every collision. The rates are for 10 Pa of the vapour in 100 Pa of N2, and are forward ones alone, so less is lost where the products rejoin. Surfaces, chains and routes of several steps aren't counted, and can be far faster. Against 5 measured rates of silanes' and aluminium alkyls' eliminations at high pressure, the rates were off by a mean factor of 18.1 in ωB97M-V, 19.8 in PBE0-D3(BJ) and 86.0 in r²SCAN-D4. As free-energy barriers, in ωB97M-V, 8 differences between them of over 0.2 eV (0.68 on average) were 29% off, and 100% had the right sign. So ωB97M-V missed our pass mark (tenfold, with differences under 50% off and 85% right in sign). No transition metal's rate was checked, nor the slowing at low pressure. These rates aren't in the simulation.", "Pt(CH3)3Cp": {"fastest_at_400_°C": "Pt(CH3)3Cp → Pt(CH3)2Cp + CH3", "doubts": ["The total lacks Pt(CH3)3Cp → Pt(cyclo[CCHCHCHCH])(CH3)2 + CH4, which has no rate but may be faster."], "log10 of a ceiling on the calculated channels' forward rate per second at 200, 300 and 400 °C": {"ωB97M-V": [-4.9, -0.8, 2.1], "PBE0-D3(BJ)": [-4.5, -0.5, 2.4], "r²SCAN-D4": [-3.4, 0.5, 3.2], "ωB97M(2)": [-6.5, -2.1, 1.0], "CCSD(T)": [-6.0, -1.7, 1.3]}}, "HCHO": {"fastest_at_400_°C": "HCHO → CO + H2", "log10 of the calculated channels' forward rate per second at 200, 300 and 400 °C": {"ωB97M-V": [-27.2, -20.6, -16.0], "PBE0-D3(BJ)": [-26.6, -20.1, -15.5], "r²SCAN-D4": [-25.1, -18.9, -14.5], "ωB97M(2)": [-28.1, -21.3, -16.5], "CCSD(T)": [-27.1, -20.5, -15.9]}}}}, "simulated_growth": {"about": "Simulated every 25 °C. Growth is the metal's atoms a nm² in the last cycle, and counts from 0.15. It's unlimited, as in chemical vapour deposition, if it's over 30 or if a dose of the precursor by itself still deposits over a quarter as much after 200 to 1,900 s of it, on the shared steps, which lack any traps or routes that this cycle's add. That deposit may then still be changing, by tenfold or more. What one reactant deposits otherwise is named at about that share, and etching is a net loss of the metal. Such rates assume an endless supply of gas. Self-limited growth needn't be saturated, since the cycle may clear the residues that stop a reactant by itself. A window is where growth is self-limited, the metal's share of the deposit is within 9 at.% of the film's, the precursor doesn't go on depositing with its residues, and no foreign solid is named. One is named only if it's favoured at the end of every dose (in unlimited growth, of the precursor's), among the elements and the incomplete set of compounds, nearly all binary, that were calculated. The face also has to hold over one atom a nm² of each of its foreign elements, even if only in whole ligands, so a solid may be favoured within a window too. Of several, the one that gains most for each of its atoms is named, though another may be more stable. All four functionals put every checked deposition from a halide, a carbonyl or RuO4 too far uphill, by about half of its enthalpy's mean size, so a lack of growth, or etching, may be false even where they agree.", "doubt": "As the precursor lands, a ligand already lets go of much of its hold on the metal, so its binding includes that, and its first barriers aren't those of the whole molecule. Whether a search finds such a form is partly chance, and can make similar precursors' binding differ by over 2 eV. The precursor's carbon has no sink in the model's main runs, so any that stays shuts the face, and limits the growth by assumption. A lack of deposition by the precursor alone, or a window's upper end, is therefore no sign that it's stable. In the other limit, if its carbon can also become graphite with no barrier, which may be too easy, the precursor alone first goes on depositing at 425 °C in rev-vdW-DF2. Only bare C atoms and chains become graphite, so any other fragments can jam the face, and delay that by over 100 K.", "rev-vdW-DF2": {"outcomes": {"50 to 525 °C": "no growth of Pt, with solid C favoured", "550 to 650 °C": "self-limited growth, with solid C favoured"}, "°C": [100, 150, 200, 250, 300, 350, 400], "Pt in a cycle": [0.029, 0.032, 0, 0, 0, 0, 0], "Pt from the precursor alone, with no sink for its carbon": [0.0077, 0.011, 0.0077, 0, 0, 0, 0], "Pt from the precursor alone, if its residues can form solids, and its carbon graphite, with no barrier": [0.017, 0.027, 0.0063, 0, 0, 0.014, 0], "still_changing_in_the_last_cycle": "175 °C", "earlier_cycles_that_did_grow_where_the_last_doesn't,_if_ten_or_more": {"150 °C": 10, "175 °C": 14, "200 °C": 10}, "C left in broken ligands by its first dose": [4.6, 3.4, 5.6, 12, 15, 16, 16], "at_400_°C_where_the_cycles_give_no_growth": {"left_on_each_nm2": {"CCHCHC*": 4.5}, "most_limiting_step": "None was found within a few cycles, but making CHCHC* → C2H2* + C* ten times faster both ways helps later. Over the last 20 of 200 more cycles the mean growth is 9.8e-06 with that haste, and 3.2e-06 without. No other step was followed so long."}}, "r²SCAN+rVV10": {"outcomes": {"50 to 600 °C": "no growth of Pt, with solid C favoured", "625 to 650 °C": "self-limited growth, with solid C favoured"}, "°C": [100, 150, 200, 250, 300, 350, 400], "Pt in a cycle": [0.015, 0.036, 0.027, 0, 0, 0, 0], "Pt from the precursor alone, with no sink for its carbon": [0.013, 0, 0, 0, 0, 0, 0], "Pt from the precursor alone, if its residues can form solids, and its carbon graphite, with no barrier": [0.028, 0.099, 0.014, 0, 0.026, 0.011, 0], "still_changing_in_the_last_cycle": "150 and 200 °C", "earlier_cycles_that_did_grow_where_the_last_doesn't,_if_ten_or_more": {"150 °C": 25, "175 °C": 21, "200 °C": 37, "225 °C": 11}, "C left in broken ligands by its first dose": [3.9, 4.2, 7.0, 13, 16, 16, 17], "at_400_°C_where_the_cycles_give_no_growth": {"left_on_each_nm2": {"CCHCHC*": 4.5}, "most_limiting_step": "The face is still slowly filling with C, of which the doses remove less than they bring."}}, "optB88-vdW": {"outcomes": {"50 to 475 °C": "no growth of Pt, with solid C favoured", "500 to 650 °C": "self-limited growth, with solid C favoured"}, "°C": [100, 150, 200, 250, 300, 350, 400], "Pt in a cycle": [0, 0.009, 0, 0, 0, 0, 0], "Pt from the precursor alone, with no sink for its carbon": [0.011, 0, 0, 0, 0, 0, 0.0087], "Pt from the precursor alone, if its residues can form solids, and its carbon graphite, with no barrier": [0.01, 0, 0.0058, 0.02, 0, 0, 0.0066], "still_changing_in_the_last_cycle": "75 °C", "C left in broken ligands by its first dose": [7.6, 4.7, 8.1, 14, 17, 16, 16], "at_400_°C_where_the_cycles_give_no_growth": {"left_on_each_nm2": {"CCHCHC*": 4.4}, "most_limiting_step": "The face is still slowly filling with C, of which the doses remove less than they bring."}}, "RPBE": {"outcomes": {"50 to 650 °C": "no growth of Pt"}, "°C": [100, 150, 200, 250, 300, 350, 400], "Pt in a cycle": [0, 0, 0, 0, 0, 0, 0], "Pt from the precursor alone, with no sink for its carbon": [0, 0, 0, 0, 0, 0, 0], "Pt from the precursor alone, if its residues can form solids, and its carbon graphite, with no barrier": [0, 0, 0, 0, 0, 0, 0], "C left in broken ligands by its first dose": [0, 0, 0, 0, 0, 0, 0], "at_400_°C_where_the_cycles_give_no_growth": {"left_on_each_nm2": {}, "most_limiting_step": "Pt(CH3)3(Cp)* → Pt(cyclo[CCHCHCHCH])(CH3)3* + H*, in the dose and purge of Pt(CH3)3Cp. Its barrier on the bare face is 0.57 eV. Made ten times faster both ways, it raises the growth a few cycles later from 2.1e-06 to 2.1e-05, the most of 28 tried that pile up no residue. Over the last 20 of 200 more cycles the mean growth is 2e-05 with that haste, and 2.1e-06 without."}}, "rev-vdW-DF2, if every adsorbate crowds every other": {"50 to 550 °C": "no growth of Pt, with solid C favoured", "575 to 650 °C": "self-limited growth, with solid C favoured"}}, "one_simulated_cycle": {"about": "Cycle 5 of rev-vdW-DF2's simulation at 550 °C, on each nm². Only the largest amounts are given.", "doses": [{"dose": "Pt(CH3)3Cp", "gases_given_off_less_taken_up": {"H2(g)": 0.8, "Pt(CH3)3Cp(g)": -0.18, "C2H2(g)": 0.027}, "left_after_its_purge": {"CCHCHC*": 4.3, "C*": 0.082}}, {"dose": "HCHO", "gases_given_off_less_taken_up": {"HCHO(g)": -42000, "CO(g)": 42000, "H2(g)": 42000, "C2H2(g)": 0.71}, "left_after_its_purge": {"CCHCHC*": 3.9, "C*": 0.52}}]}, "simulated_window_up_to_400_°C": {"rev-vdW-DF2": "none", "r²SCAN+rVV10": "none", "optB88-vdW": "none", "RPBE": "none", "agreement": "No functional has one.", "rev-vdW-DF2, if every adsorbate crowds every other": "none", "rev-vdW-DF2, if the steps whose tops weren't found have no barrier": "none"}}